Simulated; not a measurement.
{"formula": "Ba2SeF2", "space_group": "I4/mmm", "property": "relaxed structure and formation energy", "method": {"name": "r²SCAN+rVV10", "program": "dft", "known_error": "On compounds with a large volume per atom in our tests, it missed measured formation enthalpies by 0.06 eV per atom and volumes by 1.7% on average. Its competing phases and elements may have used any of our builds. Put on one zero, their energies agreed within 0.13 meV per atom in nine of ten, but about one magnetic run in fifty ended in another state."}, "notes": ["A learned potential took the relaxation's first steps, and DFT finished it. No distortion of lower symmetry was looked for, except any that an order of spins or orbitals brings, so the crystal may be unstable against one.", "The hull is built from a list of measured and predicted phases of these elements, in the same method. Most of those were relaxed by a learned potential and then loosely by DFT, which in a few left the potential's cell as it was.", "The formation energy is relative to bcc Ba, trigonal Se and F₂ molecules.", "Our list of phases has no other structure of this formula, so none was compared.", "The gap in r²SCAN+rVV10 is typically 20 to 30% too narrow, by our tests."], "structure": {"cell": {"a": 4.185, "c": 13.693}, "sites": [["Ba", "4e", 0, 0, 0.3646], ["Se", "2a", 0, 0, 0], ["F", "4d", 0, 0.5, 0.25]], "relaxed_in": "r²SCAN+rVV10", "before_relaxation": {"source": "a calculated one from the Alexandria database", "space_group": "I4/mmm", "cell": {"a": 4.251, "c": 14.027}, "sites": [["Ba", "4e", 0, 0, 0.3641], ["Se", "2a", 0, 0, 0], ["F", "4d", 0, 0.5, 0.25]]}}, "values": {"formation_energy_eV_per_atom": -3.476, "energy_above_hull_meV_per_atom": 15, "cohesive_energy_eV_per_atom": 5.26, "band_gap_eV": 3.2, "gap_is_direct": true, "least_direct_gap_eV": 3.2, "density_g_per_cm3": 5.42, "volume_Å3_per_atom": 23.98, "magnetic_order": "none", "dimensions_of_bonding": 3, "is_polar": false, "nearest_neighbours_Å": {"Ba–F": 2.62, "Ba–Se": 3.49}, "neighbours": {"Ba": "4 F at 2.62 Å and 4 Se at 3.49 Å [BaF₄Se₄ square antiprism]", "Se": "8 Ba at 3.49 Å", "F": "4 Ba at 2.62 Å"}, "shortest_distances_of_other_pairs_Å": {"Ba–Ba": 3.71}, "lowest_mixture_of_other_formulas": [{"formula": "BaF2", "space_group": "Fm-3m", "share_of_atoms": 0.6, "formation_energy_eV_per_atom": -4.222, "structure_is_from": "the Materials Project"}, {"formula": "BaSe", "space_group": "Fm-3m", "share_of_atoms": 0.4, "formation_energy_eV_per_atom": -2.395, "structure_is_from": "the Materials Project"}], "energy_above_that_mixture_meV_per_atom": 15}, "notes_on_the_results": {"notes": ["Through its 4 Se and 4 F, Ba shares faces with 5 Ba, edges with 8 Ba, and corners with 8 Ba.", "No moments survive from a start with parallel spins.", "The band gap is direct, at the zone-boundary point k = (0, 0, 1). The valence bands are as high at Γ, to within 0.01 eV. Here k is in the reciprocal axes of the conventional cell."]}, "run_times": {"relaxation_and_ground_state": ["The learned potential PET-MAD, first guess at the structure, which DFT may not use (5 atoms): 9 s on 4 vCPUs (Intel Xeon).", "r²SCAN+rVV10 single point, 2 runs (5 atoms): 7 s (72 k-points, spin-polarised) and 8 s (400 k-points) on 4 vCPUs (AMD EPYC).", "r²SCAN+rVV10 relaxation (5 atoms, 72 k-points, 5 steps): 8 s on 4 vCPUs (AMD EPYC).", "r²SCAN+rVV10 single point with band energies, 6 runs (5 atoms, 72 k-points): from 4 s (bands at 6 k-points) to 6 s (bands at 54 k-points) on 4 vCPUs (AMD EPYC), summing to 27 s.", "Together these used 3.9 vCPU-minutes."]}}